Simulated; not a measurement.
{"material": "YIn on O-terminated diamond(001)", "family": "contacts to diamond", "design": {"semiconductor": "diamond", "face": "(001)", "contact": "YIn", "termination": "O"}, "name": "YIn on O-terminated diamond(001)", "semiconductor": "diamond", "semiconductor_face": "(001)", "contact": "YIn", "contact_structure": "relaxed from COD 1539397", "contact_space_group": "Pm-3m", "spin": "none, so any magnetic order is left out", "terminating_element": "O", "segregated_element": null, "method": "Periodic cells of alternating semiconductor and contact, each with two interfaces and its own orientation of the contact, which takes the strain. The learned potential PET-MAD chose each cell's endings and arrangement. Our DFT code then relaxed all but the semiconductor's middle in r²SCAN (PAW, 480 eV). A barrier joins r²SCAN's Fermi level to the bulk's HSE06 band edges through the electrostatic potential in that middle, with spin–orbit coupling in the valence edge. It and the interface energy are means of the cell's two interfaces. The interface energy is against the bulk semiconductor and the strained contact, whose strain energy is the learned potential's, at the chemical potentials given, which are in the middle of any range that is left free, and against the pure element for any added atoms. That with no reservoir has each cell at the potentials that favour it least, of those that the two crystals allow. A relaxation has settled once its forces are under 0.12 eV/Å and the next step promises under 0.03 eV, or once they are under 0.35 eV/Å and two steps have gained under 0.03 eV.", "check_against_measurements": {"summary": "This method failed its comparison with measurements on such contacts. Against published hole barriers of 38 contacts on bare or terminated diamond, it was 0.62 eV off (root mean square), and 0.31 eV too high on average. The difference between two contacts or terminations was 0.66 eV off, which ties with the 0.67 eV of predicting none. Compounds and interface energies are unchecked. That comparison came before terminated faces were made to keep their order, and a rerun of most of those cases was no better. The calculated gap is 5.30 eV, against a measured 5.47 (as quoted by Baumann and Nemanich, Journal of Applied Physics 83, 2072, 1998). So these values are this method's, and aren't known to be a real contact's.", "properties": {}}, "notes": ["with one cell, the barrier is that of the arrangement found, and another search could give a different one", "the interface energy includes the added atoms' binding, against their own gas or crystal, so it can be negative", "every interface is clean and at 0 K; the search lets the outer 3 to 4 Å of each crystal mix, which for a reactive metal can take up most or all of the contact, as that may be only 11 Å thick", "the search is short and can miss the lowest arrangement, and the barriers have no image lowering or band bending", "the k-mesh is shifted to leave out the zone's centre, so states at a band's very edge aren't sampled; a negative barrier means that the Fermi level lies in the band, and its size is rough", "VASP supplied the band edges' small steps from the k-mesh to the true extrema, and the spin–orbit shift", "each face has one terminating atom for each of its outer atoms, and the search favoured arrangements that keep that layer on it under the contact"], "electron_barrier_eV": 4.58, "hole_barrier_eV": 0.72, "hse06_band_gap_eV": 5.3, "interface_energy_J_per_m2": -7.1, "interface_energy_with_no_reservoir_J_per_m2": -6.71, "values_are": "means over the cells", "cells_without_a_result": 0, "barrier_standard_error_eV": 0.52, "barrier_standard_error_is": "from the 0.52 eV by which such a contact's cells usually scatter", "chemical_potentials_against_the_elements_eV": {"C": 0.0, "Y": -0.62, "In": -0.62}, "cells": [{"contact_face": "(100)", "contact_strains_percent": [-5.1, -5.1], "area_angstrom2": 25.4, "formula": "C88In6O8Y8", "electron_barrier_eV": 4.58, "hole_barrier_eV": 0.72, "interface_energy_J_per_m2": -7.1, "k_mesh": [6, 6, 1], "largest_force_eV_per_angstrom": 0.189, "relaxation_settled": true, "thickest_mixed_layer_angstrom": 0.0, "contact_atoms": 14, "contact_atoms_over_3.6_angstrom_from_the_semiconductors": 10, "structure_from_the_learned_potential": {"lattice_angstrom": [[5.035, 0.0, 0.0], [0.0, 5.035, 0.0], [2.515, 1.244, 37.067]], "species": ["In", "In", "Y", "Y", "O", "O", "O", "O", "C", "C", "C", "C", "C", "C", "C", "C", "C", "C", "C", "C", "C", "C", "C", "C", "C", "C", "C", "C", "C", "C", "C", "C", "C", "C", "C", "C", "C", "C", "C", "C", "C", "C", "C", "C", "C", "C", "C", "C", "C", "C", "C", "C", "C", "C", "C", "C", "C", "C", "C", "C", "C", "C", "C", "C", "C", "C", "C", "C", "C", "C", "C", "C", "C", "C", "C", "C", "C", "C", "C", "C", "C", "C", "C", "C", "C", "C", "C", "C", "C", "C", "C", "C", "C", "C", "C", "C", "O", "O", "O", "O", "Y", "Y", "In", "In", "Y", "Y", "In", "In", "Y", "Y"], "cartesian_positions_angstrom": [[0.001, 2.517, -13.765], [2.52, 5.036, -13.746], [5.042, 5.036, -11.45], [2.526, 2.52, -11.306], [1.241, 1.248, -10.143], [3.806, 3.788, -10.137], [3.81, 1.25, -10.141], [1.238, 3.785, -10.143], [0.832, 1.261, -8.842], [4.221, 3.779, -8.837], [4.213, 1.256, -8.841], [0.839, 3.767, -8.842], [1.17, 2.515, -8.014], [1.171, 5.03, -8.013], [3.861, 2.514, -8.024], [3.859, 5.038, -8.015], [2.517, 5.036, -7.199], [2.515, 2.518, -7.205], [-0.004, 5.036, -7.037], [-0.003, 2.523, -7.04], [2.518, 1.259, -6.277], [2.519, 3.777, -6.279], [-0.003, 1.263, -6.185], [5.032, 3.779, -6.184], [3.762, 1.257, -5.338], [1.271, 3.778, -5.345], [1.271, 1.26, -5.342], [3.762, 3.773, -5.34], [3.769, 2.517, -4.45], [3.759, 5.031, -4.453], [1.271, 2.519, -4.454], [1.272, 5.037, -4.455], [2.518, 2.518, -3.561], [2.518, 0.0, -3.561], [0.0, 2.518, -3.561], [0.0, 0.0, -3.561], [2.518, 3.777, -2.67], [2.518, 1.259, -2.67], [0.0, 3.777, -2.67], [0.0, 1.259, -2.67], [3.777, 1.259, -1.78], [3.777, 3.777, -1.78], [1.259, 1.259, -1.78], [1.259, 3.777, -1.78], [3.777, 2.518, -0.89], [3.777, 5.036, -0.89], [1.259, 2.518, -0.89], [1.259, 5.036, -0.89], [0.0, 0.0, 0.0], [0.0, 2.518, 0.0], [2.518, 0.0, 0.0], [2.518, 2.518, 0.0], [0.0, 1.259, 0.89], [0.0, 3.777, 0.89], [2.518, 1.259, 0.89], [2.518, 3.777, 0.89], [1.259, 3.777, 1.78], [1.259, 1.259, 1.78], [3.777, 3.777, 1.78], [3.777, 1.259, 1.78], [1.259, 0.0, 2.67], [1.259, 2.518, 2.67], [3.777, 0.0, 2.67], [3.777, 2.518, 2.67], [2.518, 2.518, 3.561], [2.518, 0.0, 3.561], [5.036, 2.518, 3.561], [5.036, 0.0, 3.561], [2.527, 1.258, 4.444], [2.517, 3.774, 4.443], [0.001, 1.263, 4.456], [-0.002, 3.777, 4.457], [3.761, 3.774, 5.34], [1.278, 1.255, 5.335], [3.768, 1.256, 5.343], [1.272, 3.771, 5.343], [3.764, 5.033, 6.227], [1.272, 2.51, 6.231], [1.269, 0.0, 6.226], [3.765, 2.516, 6.232], [5.034, 5.032, 7.068], [5.037, 2.517, 7.072], [2.516, 5.022, 7.16], [2.516, 2.507, 7.166], [5.036, 3.774, 7.926], [-0.0, 1.256, 7.93], [2.509, 1.248, 8.086], [2.518, 3.766, 8.09], [3.863, 3.759, 8.904], [3.853, 1.246, 8.904], [1.172, 1.249, 8.913], [1.173, 3.769, 8.903], [4.202, 2.499, 9.73], [0.821, 2.51, 9.728], [0.822, -0.009, 9.728], [4.2, -0.01, 9.728], [1.23, 2.518, 11.027], [3.796, 2.513, 11.031], [1.231, 5.014, 11.027], [3.792, 5.015, 11.03], [2.51, 1.251, 12.198], [5.029, 3.769, 12.337], [2.51, 3.758, 14.625], [-0.005, 1.246, 14.642], [2.516, 1.241, 16.827], [-0.003, 3.76, 16.82], [-0.003, 1.244, 18.972], [2.514, 3.761, 18.968], [2.519, 1.243, 21.123], [0.001, 3.76, 21.114]]}, "structure_relaxed_in_r2scan": {"lattice_angstrom": [[5.035, 0.0, 0.0], [0.0, 5.035, 0.0], [2.522, 1.25, 37.051]], "species": ["In", "In", "Y", "Y", "O", "O", "O", "O", "C", "C", "C", "C", "C", "C", "C", "C", "C", "C", "C", "C", "C", "C", "C", "C", "C", "C", "C", "C", "C", "C", "C", "C", "C", "C", "C", "C", "C", "C", "C", "C", "C", "C", "C", "C", "C", "C", "C", "C", "C", "C", "C", "C", "C", "C", "C", "C", "C", "C", "C", "C", "C", "C", "C", "C", "C", "C", "C", "C", "C", "C", "C", "C", "C", "C", "C", "C", "C", "C", "C", "C", "C", "C", "C", "C", "C", "C", "C", "C", "C", "C", "C", "C", "C", "C", "C", "C", "O", "O", "O", "O", "Y", "Y", "In", "In", "Y", "Y", "In", "In", "Y", "Y"], "cartesian_positions_angstrom": [[-0.007, 2.518, -13.824], [2.512, 5.037, -13.74], [5.03, 5.035, -11.448], [2.51, 2.518, -11.279], [1.22, 1.254, -10.151], [3.8, 3.784, -10.154], [3.801, 1.253, -10.155], [1.221, 3.783, -10.151], [0.817, 1.26, -8.836], [4.207, 3.772, -8.841], [4.209, 1.262, -8.842], [0.818, 3.774, -8.835], [1.18, 2.516, -8.02], [1.184, 5.036, -8.02], [3.855, 2.516, -8.021], [3.86, 5.036, -8.023], [2.523, 5.035, -7.21], [2.517, 2.52, -7.206], [0.003, 5.038, -7.038], [-0.0, 2.522, -7.035], [2.519, 1.259, -6.285], [2.52, 3.778, -6.282], [0.001, 1.26, -6.185], [5.037, 3.781, -6.182], [3.765, 1.259, -5.341], [1.273, 3.777, -5.34], [1.272, 1.26, -5.341], [3.766, 3.775, -5.339], [3.764, 2.516, -4.45], [3.764, 5.036, -4.451], [1.271, 2.518, -4.452], [1.272, 5.036, -4.452], [2.518, 2.518, -3.561], [2.518, 0.0, -3.561], [0.0, 2.518, -3.561], [0.0, 0.0, -3.561], [2.518, 3.777, -2.67], [2.518, 1.259, -2.67], [0.0, 3.777, -2.67], [0.0, 1.259, -2.67], [3.777, 1.259, -1.78], [3.777, 3.777, -1.78], [1.259, 1.259, -1.78], [1.259, 3.777, -1.78], [3.777, 2.518, -0.89], [3.777, 5.036, -0.89], [1.259, 2.518, -0.89], [1.259, 5.036, -0.89], [0.0, 0.0, 0.0], [0.0, 2.518, 0.0], [2.518, 0.0, 0.0], [2.518, 2.518, 0.0], [0.0, 1.259, 0.89], [0.0, 3.777, 0.89], [2.518, 1.259, 0.89], [2.518, 3.777, 0.89], [1.259, 3.777, 1.78], [1.259, 1.259, 1.78], [3.777, 3.777, 1.78], [3.777, 1.259, 1.78], [1.259, 0.0, 2.67], [1.259, 2.518, 2.67], [3.777, 0.0, 2.67], [3.777, 2.518, 2.67], [2.518, 2.518, 3.561], [2.518, 0.0, 3.561], [5.036, 2.518, 3.561], [5.036, 0.0, 3.561], [2.52, 1.26, 4.448], [2.521, 3.776, 4.447], [0.003, 1.26, 4.456], [0.002, 3.776, 4.455], [3.766, 3.774, 5.343], [1.274, 1.257, 5.342], [3.767, 1.258, 5.341], [1.274, 3.775, 5.34], [3.765, 5.035, 6.231], [1.275, 2.516, 6.231], [1.277, -0.003, 6.231], [3.764, 2.515, 6.233], [5.038, 5.03, 7.072], [5.038, 2.518, 7.073], [2.521, 5.027, 7.175], [2.519, 2.509, 7.175], [5.034, 3.775, 7.93], [-0.0, 1.256, 7.926], [2.52, 1.25, 8.098], [2.514, 3.768, 8.1], [3.852, 3.768, 8.91], [3.855, 1.25, 8.912], [1.182, 1.251, 8.909], [1.178, 3.769, 8.913], [4.211, 2.508, 9.728], [0.821, 2.506, 9.727], [0.819, -0.004, 9.727], [4.21, -0.007, 9.728], [1.225, 2.517, 11.042], [3.805, 2.517, 11.042], [1.225, 5.022, 11.041], [3.804, 5.022, 11.042], [2.515, 1.251, 12.168], [5.033, 3.769, 12.337], [2.515, 3.768, 14.629], [-0.002, 1.252, 14.713], [2.515, 1.251, 16.786], [-0.002, 3.769, 16.804], [-0.002, 1.251, 18.965], [2.515, 3.768, 18.975], [2.516, 1.25, 21.136], [-0.002, 3.769, 21.154]]}}], "notes_on_the_results": {"notes": ["the search could add or remove atoms at the chemical potentials given, as if from a reservoir, and the interface energy includes what that gained; had the two crystals been their only source, with pure elements left over, the same cells would give −6.71 J/m², or less if those elements reacted in turn"]}, "run_times": ["structure search with the learned potential PET-MAD, 4 runs (110 to 208 atoms): 1,090 to 2,108 s each on 16 vCPUs (AMD EPYC).", "r²SCAN relaxation in our DFT code (110 atoms): 270 s on 16 vCPUs (AMD EPYC).", "r²SCAN single point in our DFT code (110 atoms): 137 s on 16 vCPUs (AMD EPYC)."]}